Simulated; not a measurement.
{"material": "amorphous Ge₅₇Ba₄₃ oxide", "family": "optical oxide films and glasses", "design": {"base": "Ge", "second": "Ba", "second_percent": 43, "third": null, "third_percent": 0, "fourth": null, "fourth_percent": 0}, "nominal_atomic_percent": {"Ba": 16.73, "Ge": 22.18, "O": 61.09}, "method": "One cell of this glass, which learned potentials quenched from the melt and DFT then relaxed. One cell's values scatter about the glass's. Springs kept the hot anions from pairing. So fast a quench leaves more disorder than a real glass has, and the composition may really crystallise or unmix. VASP then calculated the cells in r²SCAN+rVV10 at one k-point, without spin. A cell counts as relaxed if no force is over 0.15 eV/Å. A learned potential proposes how the ions follow a strain or a field, and directions in which it slides are pinned. That can leave one cell's modulus a fifth too high. The moduli are Voigt's averages, an upper bound. Neighbours are counted within 1.32 times the cation's usual distance to its three nearest anions, and their means are over the cations. The mean bond length averages each kind of bond's median. The formation energy is from the elements' crystals and molecules, whose runs had their own cutoff and k-meshes, with no correction. The electrons' responses are plain r²SCAN's. The spectrum is of independent electrons on a finer mesh, with the empty bands raised by HSE06's shift. Tauc's line is fitted where α is 30,000 to 200,000 per cm, and no gap is given where it ends well below the cells' lowest transitions. The index is at 633 nm, from ε∞ in a finite field, with that spectrum's dispersion.", "check_against_measurements": {"summary": "Against measurements on dense films and bulk glasses of oxides and oxynitrides, this method's mean error, and its root-mean-square error in a change, were: density 1% low and 5% (45 cases); Young's modulus 18% low and 21% (29 cases); index 1% high and 3% (34 cases); dielectric constant κ 3% low and 37% (76 cases); Tauc gap 13% low and 23% (31 cases, and 1 with no value). Over amorphous materials of all sorts, they were 1% high and 2% for 50 bond lengths, and 1% high and 13% for 53 coordination numbers. No formation energy or thermal conductivity was compared.", "properties": {"density": {"bar": "met", "least_change_taken_as_resolved": "12%"}, "Young's modulus": {"bar": "missed, with an error in a change of 21% (23% among films), against a bar of 11% and 64% for predicting no change", "least_change_taken_as_resolved": "26%"}, "refractive index": {"bar": "missed, with an error in a change of 4.1% among films, against a bar of 3.5% and 19% for predicting no change", "least_change_taken_as_resolved": "7%"}, "dielectric constant κ": {"bar": "missed, with an error in a change of 37% (45% among films), against a bar of 15% and 90% for predicting no change", "least_change_taken_as_resolved": "57%"}, "Tauc gap": {"bar": "missed, with an error in a change of 23%, against a bar of 9% and 39% for predicting no change", "least_change_taken_as_resolved": "26%"}, "mean bond length": {"bar": "missed, with an error in a change of 2.7% among films, against a bar of 2% and 22% for predicting no change", "least_change_taken_as_resolved": "4%"}, "mean coordination number": {"bar": "missed, with an error in a change of 13% (15% among films), against a bar of 10% and 69% for predicting no change", "least_change_taken_as_resolved": "17%"}}}, "atoms_in_the_cell": {"Ba": 16, "Ge": 22, "O": 60}, "density_g_per_cm3": 4.913, "youngs_modulus_gpa": 50.285, "mean_coordination": 5.632, "mean_bond_length_angstrom": 2.373, "formation_energy_ev_per_atom": -2.349, "bulk_modulus_gpa": 40.414, "shear_modulus_gpa": 19.451, "failures": [], "structure_from_the_learned_potential": {"cubic_cell_side_angstrom": 11.762, "positions_angstrom": {"Ba": [[2.675, 3.19, 4.006], [1.836, 10.628, 1.554], [6.006, 7.5, 7.835], [10.105, 9.362, 6.893], [2.52, 7.188, 10.284], [6.59, 5.88, 0.221], [4.137, 0.877, 7.262], [6.629, 3.406, 6.048], [8.391, 6.816, 4.012], [0.601, 2.629, 7.866], [6.5, 1.333, 11.203], [10.479, 7.091, 0.201], [5.328, 9.14, 2.472], [8.859, 11.742, 2.805], [2.541, 9.218, 6.933], [2.056, 3.375, 11.348]], "Ge": [[8.451, 4.562, 9.214], [10.07, 2.495, 10.879], [9.548, 11.302, 10.43], [4.775, 9.671, 10.449], [0.502, 9.885, 9.816], [1.641, 6.36, 2.378], [7.615, 9.439, 0.067], [0.213, 8.591, 4.071], [2.874, 5.213, 7.555], [2.908, 0.352, 10.289], [6.611, 3.312, 2.581], [4.83, 5.637, 3.261], [5.153, 4.436, 9.276], [5.253, 0.607, 3.633], [0.643, 11.744, 5.027], [9.469, 3.879, 1.826], [6.408, 10.176, 5.665], [0.572, 5.811, 5.501], [7.92, 0.394, 7.789], [10.065, 5.795, 6.908], [9.869, 1.43, 5.745], [0.008, 1.747, 2.394]], "O": [[4.636, 4.97, 4.807], [5.08, 4.15, 2.149], [4.048, 11.434, 2.87], [9.282, 9.784, 11.261], [8.714, 5.865, 10.287], [6.488, 11.147, 4.156], [6.514, 9.145, 10.45], [1.066, 1.114, 3.767], [0.413, 8.846, 8.444], [1.321, 5.946, 0.744], [10.556, 5.478, 5.2], [9.45, 4.361, 7.757], [4.804, 1.748, 4.852], [10.284, 8.753, 4.204], [1.082, 5.4, 3.751], [3.406, 6.534, 2.586], [11.315, 0.216, 1.756], [9.553, 0.973, 7.477], [6.817, 4.619, 8.51], [4.33, 4.093, 7.702], [7.724, 10.67, 6.803], [8.11, 11.473, 9.433], [10.633, 11.587, 5.172], [11.572, 2.309, 10.147], [11.205, 2.464, 5.681], [6.582, 1.432, 7.856], [7.468, 4.141, 3.793], [7.033, 10.781, 0.987], [6.075, 6.684, 2.722], [7.865, 8.009, 0.995], [6.751, 8.564, 5.191], [8.866, 7.034, 6.928], [2.612, 0.802, 0.14], [1.121, 2.93, 1.893], [2.086, 4.841, 9.06], [0.862, 7.995, 2.533], [10.986, 11.109, 9.497], [2.729, 1.679, 9.214], [1.108, 10.108, 4.367], [11.751, 6.043, 7.312], [4.62, 11.452, 10.152], [1.867, 4.659, 6.147], [4.877, 10.326, 6.425], [10.127, 2.508, 2.751], [5.101, 3.334, 10.579], [4.939, 6.051, 9.89], [1.598, 0.195, 6.431], [3.402, 6.829, 7.365], [0.922, 7.591, 5.357], [4.191, 8.863, 9.052], [6.284, 1.566, 2.468], [4.018, 9.163, 0.161], [10.363, 3.733, 0.305], [0.525, 9.056, 11.322], [7.79, 3.399, 1.222], [8.604, 2.968, 9.976], [9.394, 0.939, 11.499], [8.322, 1.485, 5.032], [2.047, 10.729, 9.59], [9.535, 5.558, 2.086]]}}, "structure_relaxed_by_dft": {"cubic_cell_side_angstrom": 11.714, "positions_angstrom": {"Ba": [[2.657, 3.161, 4.016], [1.801, 10.585, 1.56], [5.97, 7.388, 7.758], [10.049, 9.298, 6.883], [2.496, 7.183, 10.231], [6.62, 5.886, 0.186], [4.133, 0.968, 7.231], [6.686, 3.435, 5.993], [8.341, 6.851, 3.965], [0.574, 2.578, 7.875], [6.498, 1.31, 11.158], [10.484, 6.99, 0.151], [5.283, 9.1, 2.454], [8.837, 11.693, 2.782], [2.553, 9.206, 6.893], [2.115, 3.376, 11.326]], "Ge": [[8.402, 4.506, 9.15], [10.033, 2.512, 10.909], [9.537, 11.278, 10.41], [4.8, 9.605, 10.381], [0.517, 9.855, 9.776], [1.622, 6.331, 2.371], [7.626, 9.384, 0.084], [0.195, 8.56, 4.072], [2.832, 5.178, 7.53], [2.933, 0.339, 10.253], [6.541, 3.267, 2.51], [4.81, 5.629, 3.26], [5.085, 4.378, 9.263], [5.233, 0.595, 3.62], [0.66, 0.001, 5.007], [9.326, 3.889, 1.911], [6.372, 10.152, 5.65], [0.537, 5.763, 5.478], [7.912, 0.419, 7.762], [9.961, 5.73, 6.846], [9.852, 1.448, 5.716], [11.707, 1.78, 2.368]], "O": [[4.713, 4.996, 4.838], [4.993, 4.113, 2.172], [3.989, 11.363, 2.93], [9.292, 9.742, 11.222], [8.723, 5.849, 10.166], [6.491, 11.095, 4.121], [6.533, 9.04, 10.418], [1.079, 1.085, 3.703], [0.4, 8.81, 8.401], [1.338, 5.922, 0.727], [10.472, 5.452, 5.136], [9.326, 4.267, 7.641], [4.847, 1.797, 4.81], [10.215, 8.752, 4.195], [1.063, 5.362, 3.736], [3.377, 6.541, 2.634], [11.261, 0.254, 1.694], [9.556, 0.993, 7.459], [6.747, 4.581, 8.502], [4.283, 4.044, 7.668], [7.703, 10.635, 6.781], [8.099, 11.421, 9.399], [10.599, 11.548, 5.149], [11.55, 2.34, 10.189], [11.199, 2.482, 5.621], [6.583, 1.481, 7.837], [7.569, 4.048, 3.65], [7.003, 10.73, 0.98], [6.06, 6.643, 2.664], [7.897, 7.972, 1.039], [6.661, 8.519, 5.199], [8.753, 6.968, 6.88], [2.641, 0.78, 0.16], [1.117, 2.977, 1.902], [2.04, 4.818, 9.037], [0.839, 7.965, 2.526], [10.991, 11.126, 9.481], [2.717, 1.679, 9.191], [1.118, 10.059, 4.377], [11.644, 5.969, 7.287], [4.648, 11.391, 10.086], [1.836, 4.61, 6.121], [4.834, 10.389, 6.374], [10.053, 2.502, 2.782], [5.025, 3.27, 10.562], [4.868, 5.994, 9.883], [1.611, 0.243, 6.416], [3.359, 6.792, 7.316], [0.888, 7.548, 5.36], [4.218, 8.798, 8.978], [6.233, 1.52, 2.401], [4.018, 9.105, 0.141], [10.262, 3.754, 0.384], [0.546, 9.025, 11.287], [7.695, 3.394, 1.132], [8.579, 2.929, 9.935], [9.335, 0.945, 11.499], [8.278, 1.48, 5.046], [2.081, 10.663, 9.531], [9.449, 5.588, 2.069]]}}, "run_times": ["melt and quench on the learned potential PET-MAD-S 1.6 (with VASP's single points, to correct its pressure), 6 runs (98 to 100 atoms): 4,202 to 5,650 s each on 4 vCPUs (Intel Xeon).", "r²SCAN+rVV10 relaxation in VASP, 6 runs (98 to 100 atoms): 1,059 to 5,626 s each on 16 vCPUs (AMD EPYC, Intel Xeon).", "r²SCAN response to a field in VASP, 4 runs (98 to 100 atoms): 2,624 to 6,535 s each on 16 vCPUs (AMD EPYC).", "r²SCAN+rVV10 force constants in VASP, 4 runs (98 to 100 atoms): 1,266 to 2,988 s each on 16 vCPUs (AMD EPYC).", "r²SCAN+rVV10 elastic constants in VASP, 6 runs (98 to 100 atoms): 2,874 to 3,880 s each on 16 vCPUs (AMD EPYC).", "HSE06 levels in VASP, 4 runs (98 to 100 atoms): 425 to 601 s each on 16 vCPUs (AMD EPYC).", "r²SCAN optical spectrum in VASP, 4 runs (98 to 100 atoms): 1,434 to 1,876 s each on 16 vCPUs (AMD EPYC)."]}